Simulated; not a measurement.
{"formula": "Na2Ba", "space_group": "P6_3/mmc", "property": "Bader charges", "method": {"name": "r²SCAN, with Bader's analysis of the density", "program": "our DFT code", "known_error": "In our tests on over 100 crystals, our DFT code's and VASP's mean charges of an element differed by 0.01 e in the median, and by about 0.3 e at most, in perchlorates, where our DFT code's match a calculation with all the electrons."}, "notes": ["A Bader charge is not an oxidation state: in a salt it's usually smaller, and in an alloy it also counts how the atoms share the space.", "Our own script averages the atoms' charges, and gives any maximum of the density on a bond between two like atoms of a non-metal or metalloid to those atoms.", "Electrons between the atoms, as in an electride, count as an atom's unless the density has a maximum there."], "caution": "Some of these results are doubtful; see the notes after them.", "values": {"mean_charges_e": {"Na": null, "Ba": -0.12}, "mean_basin_volumes_Å3": {"Na": 29.1, "Ba": 76.1}, "electrons_outside_the_atoms_per_formula_unit": null}, "structure": {"cell": {"a": 7.4, "c": 11.923}, "sites": [["Na", "2a", 0, 0, 0], ["Na", "6h", 0.1686, 0.3372, 0.25], ["Ba", "4f", "1/3", "2/3", 0.561]], "relaxed_in": "r²SCAN", "starting_structure": "a measured one from the Crystallography Open Database"}, "ground_state": {"method": "r²SCAN", "program": "our DFT code", "energy_above_hull_meV_per_atom": 0, "magnetic_order": "none"}, "notes_on_the_results": {"notes": ["The density has maxima away from the nuclei, whose 0.24 electrons per formula unit belong to no atom.", "Some are so faint that a small change of the density could remove them. Na has +0.18 e with them and about +0.06 without, so its charge is not settled.", "The basins leave out 5% of the cell, where the density is under 0.001 electrons per bohr³ or belongs to no atom."]}, "run_times": {"this_property": ["Our DFT code, r²SCAN single point with Bader charges (12 atoms, 245 k-points): 44 s on 4 vCPUs (AMD EPYC)."]}}